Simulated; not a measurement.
{"material": "amorphous Si₈₅N₁₅ at 2.255 g/cm³", "nominal_atomic_percent": {"N": 15.0, "Si": 85.0}, "how_its_cells_were_made": "Learned potentials (NEPs) cooled 6 melts of about 100 atoms (starting temperature 2600 to 3200 K) at 4.5 to 85 K/ps, at the stated density. Of several coolings of each, the amorphous one of lowest energy was annealed by the learned potential PET-MAD. The amorphous ones were 6 from NEP89. VASP, in r²SCAN+rVV10 without spin, then relaxed each glass's atoms at 0 K. Springs hindered gas molecules from forming while it was hot. The density is an input. So fast a quench leaves far more dangling bonds than a real film has, and the composition may really crystallise or unmix.", "cell": "Number 5 of 6. One cell's values scatter about the glass's.", "atoms_in_the_cell": {"N": 16, "Si": 87}, "structure": {"method": "A learned potential's quench, last relaxed in r²SCAN+rVV10 by our DFT code.", "cubic_cell_side_angstrom": 12.524, "positions_angstrom": {"N": [[5.52, 5.64, 9.85], [8.43, 3.76, 1.59], [6.45, 2.0, 9.83], [4.76, 3.53, 11.52], [7.5, 4.21, 11.16], [7.25, 4.1, 8.15], [4.28, 3.54, 8.67], [9.23, 10.65, 0.17], [9.69, 2.66, 11.9], [10.56, 8.96, 2.23], [1.39, 3.1, 7.36], [11.08, 8.91, 11.83], [5.57, 3.83, 1.68], [5.88, 1.7, 7.14], [8.59, 0.3, 10.78], [7.02, 2.02, 0.1]], "Si": [[11.66, 0.21, 2.46], [6.31, 8.7, 6.69], [11.7, 2.63, 2.64], [8.49, 11.91, 1.2], [1.97, 5.09, 3.96], [2.52, 6.83, 0.09], [9.56, 9.64, 3.54], [1.35, 1.21, 11.92], [11.2, 0.98, 6.9], [2.59, 10.2, 2.33], [7.04, 9.19, 2.91], [0.35, 6.83, 4.42], [0.01, 9.92, 12.1], [3.53, 9.22, 4.29], [10.46, 7.61, 10.77], [4.6, 8.02, 12.14], [1.11, 6.16, 8.7], [3.22, 1.2, 0.87], [4.36, 0.8, 4.35], [2.0, 5.31, 10.73], [9.71, 6.33, 12.5], [3.16, 3.41, 7.25], [4.24, 1.46, 6.59], [10.99, 2.78, 10.65], [9.75, 4.15, 2.73], [6.34, 11.42, 2.02], [2.59, 5.01, 1.63], [9.76, 11.48, 7.05], [1.54, 10.47, 10.41], [11.76, 7.57, 8.85], [11.92, 7.8, 2.45], [10.6, 9.6, 5.77], [3.87, 10.24, 11.32], [6.23, 7.43, 1.39], [0.6, 3.42, 11.53], [7.17, 0.34, 7.12], [1.74, 8.34, 5.6], [0.33, 4.14, 1.17], [5.87, 2.84, 8.41], [5.83, 10.95, 7.1], [8.07, 7.39, 9.75], [5.67, 5.7, 4.86], [1.65, 11.98, 5.88], [0.81, 1.83, 6.21], [1.23, 11.93, 3.41], [1.21, 8.62, 1.12], [1.39, 0.24, 9.76], [8.88, 3.02, 8.19], [10.41, 7.53, 6.91], [10.61, 4.38, 9.0], [9.91, 9.08, 0.58], [4.16, 11.48, 0.88], [8.19, 0.68, 4.97], [1.0, 2.89, 4.1], [11.19, 5.74, 1.62], [10.79, 11.15, 9.18], [6.96, 2.78, 1.69], [5.61, 7.36, 10.1], [4.21, 4.51, 10.16], [7.49, 5.2, 6.51], [6.36, 2.89, 11.3], [6.5, 0.97, 3.33], [0.08, 4.35, 7.64], [9.83, 11.59, 11.25], [4.18, 3.41, 0.66], [7.22, 5.21, 9.77], [4.31, 10.62, 8.92], [8.59, 1.29, 12.23], [0.35, 10.07, 6.39], [7.93, 1.11, 9.33], [2.47, 1.34, 3.07], [11.4, 5.63, 5.87], [9.43, 4.47, 5.11], [5.63, 8.11, 4.54], [11.64, 0.86, 9.26], [4.02, 11.23, 5.42], [9.48, 2.35, 6.03], [2.78, 7.06, 7.26], [8.79, 4.15, 12.35], [8.1, 7.32, 7.41], [11.93, 12.23, 0.09], [4.51, 8.35, 8.23], [0.09, 9.73, 8.73], [5.41, 5.41, 2.47], [3.01, 12.42, 8.02], [9.56, 11.99, 3.32], [3.5, 5.29, 5.82]]}}, "density": {"method": "It's an input.", "g_per_cm3": 2.25}, "pressure": {"method": "The static pressure at that density, in r²SCAN+rVV10 by our DFT code.", "known_error": "It was within 1.5 GPa of VASP's in 19 films. It depends on the quench, and isn't a prediction of a deposited film's stress.", "gpa": -4.8}, "thermal_conductivity": {"method": "Calculated by the harmonic theory of Allen and Feldman, in r²SCAN+rVV10 without spin, by our plane-wave PAW DFT code. That relaxed the cell's atoms again at its volume, to 0.003 eV/Å, and found its force constants by perturbation theory, at 500 eV and the k-point (¼, ¼, ¼). They were interpolated to 4×4×4 wavevectors. The long-ranged forces of the Born charges are left out in this cell, where the filled and empty levels at that k-point, which may be a defect's, lie within 0.5 eV, and the levels there are smeared by 0.05 eV. A mode's diffusivity sums its couplings to the others by the heat flux, and we gave that sum's delta function a Gaussian's standard deviation of 1.1 meV, which is four spacings of the lower half of the modes. The modes have Bose–Einstein statistics, and the structure is frozen at every temperature. Anharmonicity, the long free paths of sound waves, any electrons' heat and a film's interfaces are left out.", "known_error": "It failed its check, and can read far too low. For 17 films of silicon nitride, silicon and carbon at room temperature, it gave a median 0.7 of the measured value, and 0.4 to 1.0 for eight in ten. It told them apart no better than one constant does. Hydrogenated silicon came out at a third of the measured value, and a bulk diamond-like carbon at under a tenth. Three carbon films read 0.8 to 1.5 at room temperature, and 0.4 to 0.9 at 100 K.", "cautions": ["Some of these results are doubtful; see the notes after them."], "at_300_k_w_per_m_k": 0.755, "along_x_y_and_z_at_300_k_w_per_m_k": [0.757, 0.719, 0.789], "by_temperature_w_per_m_k": {"100 K": 0.435, "150 K": 0.586, "200 K": 0.672, "250 K": 0.723, "300 K": 0.755, "400 K": 0.79, "500 K": 0.808, "600 K": 0.818}, "notes_on_the_results": {"cautions": ["In this cell, halving or doubling the Gaussian changes the value at 100 K by 15%."]}}, "run_times": ["r²SCAN+rVV10 relaxation, perturbation theory and Allen–Feldman sums in our DFT code (103 atoms): 1,627 s on 16 vCPUs (AMD EPYC)."]}